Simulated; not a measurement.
{"molecule": "BH2(OH)", "what": "How hydroxyborane ionises, takes up an electron and breaks into ions, in the gas", "formula": "H3BO", "ligands": {"OH": "hydroxo"}, "about": "Each species is calculated as one molecule in vacuum, in its lowest form found. Molecules are chosen to fill series, and some have never been made.", "series": ["The ions of MH2(OH), in the gas", "The ions of B(OH)X2, in the gas", "The ions of BH2X, in the gas", "The ions of BHₙ(OH), in the gas", "The ions of BH₃₋ₙ(OH)ₙ, in the gas", "Ions by the loss of H from MH2(OH), in the gas", "Ions by the loss of X from B(OH)X2, in the gas", "Ions by the loss of H from BH2X, in the gas", "Ions by the loss of H from BH₃₋ₙ(OH)ₙ, in the gas", "Ions by the loss of OH from MH2(OH), in the gas", "Ions by the loss of OH from B(OH)X2, in the gas", "Ions by the loss of X from BH2X, in the gas", "Ions by the loss of OH from BHₙ(OH), in the gas", "Ions by the loss of OH from BH₃₋ₙ(OH)ₙ, in the gas"], "method": {"program": "PySCF 2.15.1, with density fitting. Our own code converges most of its orbitals, by direct minimisation, moves the atoms, and does some of its sums in a faster order.", "structures": "Relaxed in ωB97X-D3(BJ) and def2-TZVP (def2-SVP on C and H past 12 atoms), with core potentials beyond Kr, and with diffuse s and p functions for an anion. Differences of its forces gave the harmonic vibrations. Hirshfeld's charges and spins rest on spherical, spin-restricted Hartree–Fock atoms in their ground configurations, with fractional fillings.", "search": "A neutral's shapes, conformers and spins were searched with the learned potential OrbMol-v2, and then with DFT. Each ion was relaxed in its likely spins, first in def2-SVP, from the neutral's structure, from forms that the potential proposed and, with up to 8 atoms, from stretched and bent ones. It's the lowest form that any start reached, even if its bonds changed. Other isomers weren't searched for, and may lie lower.", "energies": "Differences of single points on those structures, with all electrons and scalar relativity (X2C), in x2c-TZVPPall with diffuse s, p and d functions (on H, x2c-TZVPall with a diffuse s). Each electronic state is the lowest found in ωB97X-D3(BJ), and the other methods start from it. Open shells are unrestricted, and so is a singlet where that was found to lower it. The main method is ωB97M-V, whose VV10 term is added after convergence, and B2GP-PLYP is a double hybrid. Each species has the spin that is lowest in ωB97M-V, unless all three other functionals put another lower. PBE0, and r²SCAN more so, tend to spread a hole or an extra electron too widely, which makes such ions too stable. An anion counts only if it holds its electron, in ωB97M-V and at its own structure, since the energy of one that doesn't depends on the basis.", "CCSD(T)": "On BHandHLYP's determinant of the same state, in x2c-QZVPPall with diffuse s to f functions (on H, x2c-TZVPPall with diffuse s and p). The empty orbitals are cut to the natural ones with fillings over about 10⁻⁴, and MP2 adds the rest. The valence is correlated, with the outer core of groups 1 to 12 and the filled d shell of groups 13 and 14. It isn't extrapolated to a complete basis.", "shared_terms": "Every method's value includes the same spin–orbit shift, from two-component X2C with Boettger's screening, in a split-valence basis, with 30% exact and 70% non-collinear Slater exchange, whose spin part is scaled where a transition metal's spin would otherwise change. In tests that scaling itself lowered a state by up to 0.14 eV (2% of an ionisation energy), and which states had it isn't recorded. The shift can also miss much of a degenerate level's lowering, which matters most in small radicals of heavy metals. Adiabatic values and thresholds are for 0 K, with the same unscaled zero-point energies. Vertical ones have none. An affinity is positive where the anion lies below the neutral.", "neutrals_whose_search_was_refined_in_PBE0-D3(BJ)_in_dft": ["BH2(OH)", "BH(OH)", "BH2", "OH"]}, "checks_against_measurements": ["On 58 measured vertical ionisation energies of main-group molecules (all closed-shell, and mostly halides, hydrides and organics), ωB97M-V is off by a mean of 0.14 eV (1.3%), which passes the limit of 3% that was set beforehand, as do its trends. It had no case like this one, so this counts as unchecked.", "On 34 measured adiabatic ionisation energies of main-group molecules (mostly small hydrides, halides and alkyls, and none of Ga, In, Sn or Zn), ωB97M-V is off by a mean of 0.16 eV (1.6%), which passes the limit of 3% that was set beforehand, as do its trends. It had no case like this one, so this counts as unchecked.", "On 16 measured thresholds of dissociative ionisation (of halomethanes, three hydrides and three carbonyls), ωB97M-V is off by a mean of 0.25 eV (2.1%), which passes the limit of 3% that was set beforehand, as do its trends. It had no case like this one, so this counts as unchecked.", "Vertical affinities and the other thresholds have no check of their own."], "check_of_the_search": "120 of these molecules, of up to 25 atoms, were drawn at random and calculated again from other starts, with twice the search. Of 63 main-group ones, 59 kept their ionisation energies and adiabatic affinity within 0.05 eV (about 0.5% of an ionisation energy), and in 1 a value changed by over 0.2 eV or only one search found the ion. Of 57 with a transition metal, 54 kept their ionisation energies and adiabatic affinity within 0.05 eV (about 0.5% of an ionisation energy), and in none a value changed by over 0.2 eV or only one search found the ion.", "check_in_a_second_code": "Psi4 1.11 repeated ωB97M-V's single points for 56 small molecules drawn at random, from its own first guess and with no search for the electronic state. Of 99 adiabatic ionisation energies and affinities, 88 agree within 0.02 eV (about 0.2% of an ionisation energy, or 1% of an affinity), and 9 differ by over 0.1 eV. In 8 of those Psi4's total energies are the higher, as they would be if it stopped in a higher state. The median difference is 0.3 meV. ", "doubts": ["Some of these results are doubtful; see the notes after them."], "ionisation": {"vertical_ionisation_energy": {"eV": {"ωB97M-V": 11.94, "PBE0-D3(BJ)": 11.78, "r²SCAN-D4": 11.6, "B2GP-PLYP-D3(BJ)": 11.96, "CCSD(T)": 12.14}, "agreement": "They agree on its sign, and span 0.54 eV (5% of ωB97M-V's).", "of_which_eV": {"spin–orbit": 0.0}}, "adiabatic_ionisation_energy": {"eV": {"ωB97M-V": 10.95, "PBE0-D3(BJ)": 10.79, "r²SCAN-D4": 10.67, "B2GP-PLYP-D3(BJ)": 10.95, "CCSD(T)": 11.13}, "agreement": "They agree on its sign, and span 0.46 eV (4% of ωB97M-V's).", "of_which_eV": {"zero-point": -0.21, "spin–orbit": 0.0}}, "the_ion's_relaxation_from_the_neutral's_structure_in_ωB97M-V_eV": -0.78, "the_orbital_that_is_emptied_in_ωB97M-V": {"percent_on": {"H 1s": 47, "O 2p": 26, "B 2p": 20, "beyond the free atoms' filled and partly filled shells": 5}, "rms_radius_Å": 1.5, "without_that_electron_it_is_a": "doublet"}}, "attachment": {"notes": ["At the neutral's structure, BH2(OH)⁻ isn't bound in these calculations, so no vertical affinity is given.", "No form of BH2(OH)⁻ was found that holds its electron and lies less than 1 eV above BH2(OH), in ωB97X-D3(BJ) and without zero-point energy."]}, "breaking": {"a_threshold_is": "The least energy that an electron has to bring, for two parts at rest in their lowest forms. An ion can appear later than that, since no barrier or rate of breaking is calculated, and attachment happens only at the molecule's resonances, which aren't calculated either. A negative threshold means that the step gives out energy. To break a bond into neutrals or an ion pair, an electron usually has to excite the molecule first, which can take several eV more than the energy given. Only the breaks that are listed were calculated, and another, such as one within a ligand or the loss of H2 or HX, may need less.", "breaks": [{"parts": [{"species": "BH(OH)", "name": "hydrido(hydroxo)boron", "spins": {"BH(OH)": "doublet", "BH(OH)⁺": "singlet", "BH(OH)⁻": "singlet"}, "in_ωB97M-V_eV": {"adiabatic ionisation energy": 6.82}}, {"species": "H", "name": "hydrogen atom", "spins": {"H": "doublet", "H⁺": "singlet", "H⁻": "singlet"}, "in_ωB97M-V_eV": {"adiabatic ionisation energy": 13.45, "adiabatic electron affinity": 0.76}}], "thresholds": [{"bond dissociation energy at 0 K": "BH2(OH) → BH(OH) + H", "eV": {"ωB97M-V": 4.46, "PBE0-D3(BJ)": 4.24, "r²SCAN-D4": 4.21, "B2GP-PLYP-D3(BJ)": 4.35, "CCSD(T)": 4.42}, "agreement": "They agree on its sign, and span 0.25 eV (6% of ωB97M-V's).", "of_which_eV": {"zero-point": -0.31, "spin–orbit": 0.0}}, {"dissociative ionisation": "e⁻ + BH2(OH) → BH(OH)⁺ + H + 2 e⁻", "eV": {"ωB97M-V": 11.28, "PBE0-D3(BJ)": 11.33, "r²SCAN-D4": 11.36, "B2GP-PLYP-D3(BJ)": 11.27, "CCSD(T)": 11.38}, "agreement": "They agree on its sign, and span 0.11 eV (1% of ωB97M-V's).", "of_which_eV": {"zero-point": -0.32, "spin–orbit": 0.0}, "dissociation_energy_of_BH2(OH)⁺_into_these_in_ωB97M-V_eV": 0.34}, {"dissociative ionisation": "e⁻ + BH2(OH) → BH(OH) + H⁺ + 2 e⁻", "eV": {"ωB97M-V": 17.91, "PBE0-D3(BJ)": 17.88, "r²SCAN-D4": 17.81, "B2GP-PLYP-D3(BJ)": 17.93, "CCSD(T)": 18.03}, "agreement": "They agree on its sign, and span 0.22 eV (1% of ωB97M-V's).", "of_which_eV": {"zero-point": -0.31, "spin–orbit": 0.0}, "dissociation_energy_of_BH2(OH)⁺_into_these_in_ωB97M-V_eV": 6.96}, {"dissociative attachment": "e⁻ + BH2(OH) → BH(OH)⁻ + H", "eV": {"ωB97M-V": 4.33, "PBE0-D3(BJ)": 4.3, "r²SCAN-D4": 4.31, "B2GP-PLYP-D3(BJ)": 4.4, "CCSD(T)": 4.3}, "agreement": "They agree on its sign, and span 0.10 eV (2% of ωB97M-V's).", "of_which_eV": {"zero-point": -0.34, "spin–orbit": 0.0}}, {"dissociative attachment": "e⁻ + BH2(OH) → BH(OH) + H⁻", "eV": {"ωB97M-V": 3.69, "PBE0-D3(BJ)": 3.66, "r²SCAN-D4": 3.53, "B2GP-PLYP-D3(BJ)": 3.84, "CCSD(T)": 3.7}, "agreement": "They agree on its sign, and span 0.31 eV (8% of ωB97M-V's).", "of_which_eV": {"zero-point": -0.31, "spin–orbit": 0.0}}, {"ion pair": "e⁻ + BH2(OH) → BH(OH)⁺ + H⁻ + e⁻", "eV": {"ωB97M-V": 10.52, "PBE0-D3(BJ)": 10.74, "r²SCAN-D4": 10.68, "B2GP-PLYP-D3(BJ)": 10.76, "CCSD(T)": 10.66}, "agreement": "They agree on its sign, and span 0.24 eV (2% of ωB97M-V's).", "of_which_eV": {"zero-point": -0.32, "spin–orbit": 0.0}}]}, {"parts": [{"species": "BH2", "name": "boron dihydride", "spins": {"BH2": "doublet", "BH2⁺": "singlet", "BH2⁻": "triplet"}, "in_ωB97M-V_eV": {"adiabatic ionisation energy": 8.16, "adiabatic electron affinity": 0.27}}, {"species": "OH", "name": "hydroxyl radical", "spins": {"OH": "doublet", "OH⁺": "triplet", "OH⁻": "singlet"}, "in_ωB97M-V_eV": {"adiabatic ionisation energy": 12.98, "adiabatic electron affinity": 1.7}}], "thresholds": [{"bond dissociation energy at 0 K": "BH2(OH) → BH2 + OH", "eV": {"ωB97M-V": 6.52, "PBE0-D3(BJ)": 6.34, "r²SCAN-D4": 6.26, "B2GP-PLYP-D3(BJ)": 6.41, "CCSD(T)": 6.47}, "agreement": "They agree on its sign, and span 0.26 eV (4% of ωB97M-V's).", "of_which_eV": {"zero-point": -0.34, "spin–orbit": 0.0}}, {"dissociative ionisation": "e⁻ + BH2(OH) → BH2⁺ + OH + 2 e⁻", "eV": {"ωB97M-V": 14.68, "PBE0-D3(BJ)": 14.77, "r²SCAN-D4": 14.8, "B2GP-PLYP-D3(BJ)": 14.62, "CCSD(T)": 14.69}, "agreement": "They agree on its sign, and span 0.18 eV (1% of ωB97M-V's).", "of_which_eV": {"zero-point": -0.26, "spin–orbit": 0.0}, "dissociation_energy_of_BH2(OH)⁺_into_these_in_ωB97M-V_eV": 3.74}, {"dissociative ionisation": "e⁻ + BH2(OH) → BH2 + OH⁺ + 2 e⁻", "eV": {"ωB97M-V": 19.5, "PBE0-D3(BJ)": 19.3, "r²SCAN-D4": 19.25, "B2GP-PLYP-D3(BJ)": 19.34, "CCSD(T)": 19.4}, "agreement": "They agree on its sign, and span 0.25 eV (1% of ωB97M-V's).", "of_which_eV": {"zero-point": -0.38, "spin–orbit": 0.0}, "dissociation_energy_of_BH2(OH)⁺_into_these_in_ωB97M-V_eV": 8.55}, {"dissociative attachment": "e⁻ + BH2(OH) → BH2⁻ + OH", "eV": {"ωB97M-V": 6.25, "PBE0-D3(BJ)": 5.94, "r²SCAN-D4": 5.77, "B2GP-PLYP-D3(BJ)": 6.27, "CCSD(T)": 6.21}, "agreement": "They agree on its sign, and span 0.50 eV (8% of ωB97M-V's).", "of_which_eV": {"zero-point": -0.36, "spin–orbit": 0.0}}, {"dissociative attachment": "e⁻ + BH2(OH) → BH2 + OH⁻", "eV": {"ωB97M-V": 4.82, "PBE0-D3(BJ)": 4.76, "r²SCAN-D4": 4.64, "B2GP-PLYP-D3(BJ)": 4.67, "CCSD(T)": 4.69}, "agreement": "They agree on its sign, and span 0.18 eV (4% of ωB97M-V's).", "of_which_eV": {"zero-point": -0.34, "spin–orbit": 0.0}}, {"ion pair": "e⁻ + BH2(OH) → BH2⁺ + OH⁻ + e⁻", "eV": {"ωB97M-V": 12.98, "PBE0-D3(BJ)": 13.19, "r²SCAN-D4": 13.19, "B2GP-PLYP-D3(BJ)": 12.88, "CCSD(T)": 12.91}, "agreement": "They agree on its sign, and span 0.31 eV (2% of ωB97M-V's).", "of_which_eV": {"zero-point": -0.26, "spin–orbit": 0.0}}]}], "notes": ["In ωB97M-V the lowest dissociative ionisation here is e⁻ + BH2(OH) → BH(OH)⁺ + H + 2 e⁻, at 11.28 eV. It's the lowest in the other methods too.", "In ωB97M-V the lowest dissociative attachment here is e⁻ + BH2(OH) → BH(OH) + H⁻, at 3.69 eV. It's the lowest in the other methods too."]}, "structures": [{"species": "BH2(OH)", "spin": "singlet", "in_ωB97X-D3(BJ)": {"parts": [{"part": "B", "count": 1, "Hirshfeld_charge_e": 0.2}, {"part": "H", "count": 2, "distances_Å": {"B–H": 1.196}, "Hirshfeld_charge_e": -0.06}, {"part": "OH", "count": 1, "distances_Å": {"B–O": 1.355}, "Hirshfeld_charge_e": -0.07}], "angles_degrees": {"H–B–H": [123], "H–B–O": [117, 120]}, "zero_point_energy_eV": 0.966, "harmonic_wavenumbers_cm⁻¹": "774 891 1064 1177 1186 1383 2565 2667 3881", "atoms_Å": "B 0.000 0.000 0.000; H 0.407 -1.120 -0.106; H -0.413 0.632 -0.936; O 0.020 0.544 1.241; H -0.317 1.444 1.269"}}, {"species": "BH2(OH)⁺", "spin": "doublet", "⟨S²⟩_in_ωB97M-V": 0.76, "starts_relaxed": {"by the learned potential": 22, "by DFT": 7}, "in_ωB97X-D3(BJ)": {"parts": [{"part": "B", "count": 1, "Hirshfeld_charge_e": 0.47, "Hirshfeld_spin": 0.26}, {"part": "H", "count": 1, "distances_Å": {"B–H": 1.28}, "Hirshfeld_charge_e": 0.16, "Hirshfeld_spin": 0.29}, {"part": "H", "count": 1, "distances_Å": {"B–H": 1.26}, "Hirshfeld_charge_e": 0.15, "Hirshfeld_spin": 0.25}, {"part": "OH", "count": 1, "distances_Å": {"B–O": 1.255}, "Hirshfeld_charge_e": 0.22, "Hirshfeld_spin": 0.2}], "angles_degrees": {"H–B–H": [91], "H–B–O": [134, 135]}, "zero_point_energy_eV": 0.752, "harmonic_wavenumbers_cm⁻¹": "283 401 469 702 834 1602 1813 2233 3788", "atoms_Å": "B 0.000 0.000 0.000; H 0.507 -1.174 -0.037; H -0.092 0.034 -1.256; O -0.292 0.805 0.918; H -0.302 0.960 1.875"}}], "notes_on_the_results": {"doubts": ["The singlet of BH2⁻ lies too close to its triplet to be sure of its spin."]}, "run_times": ["ωB97X-D3(BJ) relaxations of a neutral species, with its vibrations, and its single points in four functionals and with spin–orbit coupling, and its ions at that structure, its Hartree–Fock orbitals and its dipole in small fields, in PySCF, 5 runs (1 to 5 atoms): 6 to 74 s each on 4 vCPUs (AMD EPYC).", "CCSD(T) in a quadruple-zeta basis, in PySCF, 14 runs (1 to 5 atoms): 4 to 19 s each on 4 vCPUs (AMD EPYC, Intel Xeon).", "search over the ions' shapes, conformers and spins, with the learned potential OrbMol-v2, 3 runs (3 to 5 atoms): 17 to 32 s each on 4 vCPUs (AMD EPYC).", "ωB97X-D3(BJ) relaxations of a cation, with its vibrations, and its single points in four functionals and with spin–orbit coupling, in PySCF, 5 runs (1 to 5 atoms): 4 to 106 s each on 4 vCPUs (AMD EPYC, Intel Xeon).", "ωB97X-D3(BJ) relaxations of an anion, in PySCF (5 atoms): 42 s on 4 vCPUs (AMD EPYC).", "ωB97X-D3(BJ) relaxations of an anion, with its vibrations, and its single points in four functionals and with spin–orbit coupling, in PySCF, 4 runs (1 to 4 atoms): 4 to 84 s each on 4 vCPUs (AMD EPYC)."]}